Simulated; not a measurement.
{"formula": "Ti3Fe2Cu", "space_group": "P4/mmm", "property": "magnetocrystalline anisotropy and orbital moments", "method": {"name": "r²SCAN with spin–orbit coupling, in the projected form, by second variation, summed by tetrahedra", "program": "dft", "known_error": "On 20 ferromagnetic metals in our tests, given their measured structures and orders, it had the measured easy direction for 16 and the anisotropy constant within a factor of two for 10, but another order can reverse its sign. r²SCAN has no unique form for spins that can tilt. On 60 random magnets with small cells, in the DFT code but with smearing, older PAW data and coarser k-meshes, the spin–orbit part in its multicollinear form, which we trust less, differed from the projected form's by a median of 21%, and had the other sign for 6. In the projected form, second variation came within 10% of self-consistent runs for 56 of the 58 of those that had both."}, "notes": ["The anisotropy is for 0 K, and includes the dipolar energy. We haven't tested the orbital moments against measurements.", "An element's sites are numbered as they come in the structure.", "The remaining notes are on the crystal's structure and ground state.", "r²SCAN puts the magnetic metals Cr, Fe and Co too low in energy beside many of their compounds, so one that has been made can seem unstable, most of all where that element is among its competing phases.", "r²SCAN can give a metal moments that are too large, or that the real one lacks, and can choose the wrong order."], "values": {"anisotropy_constant_MJ_per_m3": -0.067, "anisotropy_energy_meV_per_magnetic_atom": -0.017, "easy_plane_at_right_angles_to": "c", "direction_is_clear_of_the_k_point_error": true, "orbital_moments_μB": {"spins along c": {"Ti1": -0.016, "Ti2": -0.014, "Fe": 0.029, "Cu": 0.001}, "spins along a": {"Ti1": -0.015, "Ti2": -0.01, "Fe": 0.028, "Cu": 0.003}}}, "structure": {"cell": {"a": 3.017, "c": 9.021}, "sites": [["Ti", "1a", 0, 0, 0], ["Ti", "2g", 0, 0, 0.3233], ["Fe", "2h", 0.5, 0.5, 0.1681], ["Cu", "1d", 0.5, 0.5, 0.5]], "relaxed_in": "r²SCAN", "starting_structure": "a calculated one from the Alexandria database"}, "ground_state": {"method": "r²SCAN", "program": "dft", "energy_above_hull_meV_per_atom": 27, "magnetic_order": "ferrimagnetic"}, "notes_on_the_results": {"notes": ["Spin–orbit coupling is added to the collinear state by second variation. In r²SCAN the spin moments within atomic spheres are Ti1 0.77, Ti2 0.65, Fe −1.61, Cu 0.10 μB. The magnetic atoms are taken to be those of Fe.", "The spins lie in the plane at right angles to c. Along c they cost 0.0171 meV per magnetic atom more, so K = −0.067 MJ/m³, to within about 0.019 from the k-points and how they are summed.", "In meV per magnetic atom, the energy along a less that along c is made of −0.0079 from spin–orbit coupling in second variation with smearing, −0.0018 from removing the smearing and −0.0073 from the dipolar fields between the atoms (without a sample's shape). Half the change in each element's spin–orbit energy is Ti +0.0024, Fe −0.0130, Cu +0.0024. That splits what two elements cause together equally between them, and would add up to the first part if second order were exact.", "Orbital moments are means over a site's atoms, projected on orthogonalised (Löwdin) atomic orbitals, in second variation, and positive where parallel to the atom's spin.", "The dipolar part is summed over the spin density of the run without spin–orbit coupling. It leaves out each atom's field on itself, taking an atom to be all the points that lie nearest to it. With touching spheres as the atoms, it would be −0.0071 meV per magnetic atom, in place of −0.0073.", "In its projected form, r²SCAN sees the spin density only along the direction that is being tested, so a tilt of the spins away from that direction has no exchange field.", "The finest k-mesh has 3,456 points. The directions' energies are summed on it by tetrahedra, which have no smearing but converge more slowly with the k-mesh. The density, the spin and orbital moments and the elements' shares have a Gaussian smearing of 0.1 eV. The PAW data and the cutoff, of 561 eV, are the defaults of the DFT code."]}, "run_times": {"this_property": ["r²SCAN single point (6 atoms, 432 k-points, spin-polarised): 14 s on 4 vCPUs (Intel Xeon).", "NumPy and SciPy, dipolar sum over the spin density: 2 s on 4 vCPUs (Intel Xeon).", "r²SCAN single point with force-theorem magnetic anisotropy, continued from the converged state (6 atoms, 432 k-points, 3,456-point k-mesh for the non-self-consistent bands, spin-polarised): 88 s on 4 vCPUs (Intel Xeon).", "Together these used 6.9 vCPU-minutes."]}}